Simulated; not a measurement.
{"formula": "Cd2SiO4", "space_group": "Fddd", "property": "relaxed structure and ground state", "method": {"name": "revPBE", "program": "dft", "in_general": "The crystal is relaxed with density functional theory in a plane-wave PAW code, using revPBE, a GGA functional, with spin. DFT starts from a learned potential's guess (PET-MAD or PET-OMat) where that lies near the starting structure, and from the starting structure too where the guess goes far. A few collinear magnetic orders are tried wherever a moment survives, and the relaxation keeps the starting symmetry unless such an order lowers it. All this is at 0 K, for perfectly ordered crystals, without zero-point energy, spin–orbit coupling, a Hubbard U or long-range dispersion forces."}, "structure": {"origin_choice": 2, "cell": {"a": 6.182, "b": 10.144, "c": 11.979}, "sites": [["Cd", "16f", 0.125, 0.437, 0.125], ["Si", "8a", 0.125, 0.125, 0.125], ["O", "32h", 0.0285, 0.2728, 0.4493]], "relaxed_in": "revPBE", "starting_structure": "a calculated one from the Materials Project", "before_relaxation": {"space_group": "Fddd", "origin_choice": 2, "cell": {"a": 6.018, "b": 9.836, "c": 11.923}, "sites": [["Cd", "16f", 0.125, 0.4408, 0.125], ["Si", "8a", 0.125, 0.125, 0.125], ["O", "32h", 0.0307, 0.2712, 0.4487]]}}, "values": {"volume_Å3_per_atom": 13.41, "density_g_per_cm3": 5.6, "formation_energy_eV_per_atom": -1.692, "band_gap_eV": 1.5, "least_direct_gap_eV": 1.58, "magnetic_order": "none"}, "notes_on_the_results": {"notes": ["Relaxed Cd₂SiO₄: space group Fddd, 14 atoms in the primitive cell, 13.41 Å³ per atom, 5.60 g/cm³", "Neighbours: Cd has 6 O (2 at 2.22, 2 at 2.48 and 2 at 2.49 Å) [distorted CdO₆ trigonal prism]. Si has 4 O at 1.66 Å [SiO₄ tetrahedron, angles 103 to 115°]. O has 1 Si at 1.66 Å and 3 Cd (1 at 2.22, 1 at 2.48 and 1 at 2.49 Å). The shortest Cd–Si distance is 3.16 Å and Cd–Cd 3.34 Å.", "Formation energy: −1.692 eV per atom, from hcp Cd (space group P6_3/mmc), Si (space group Fd-3m) and O₂ molecules.", "Magnetism: no moments survive from a start with parallel spins.", "Band gap (revPBE): 1.50 eV, indirect, from a point near k = (0, 0, 0.67) to Γ. The least direct gap is 1.58 eV, at Γ. Here k is in the reciprocal axes of the conventional cell."]}, "run_times": {"this_calculation": ["revPBE single point, 2 runs (14 atoms): 8 s (63 k-points, spin-polarised) and 11 s (192 k-points) on 4 vCPUs (Intel Xeon).", "revPBE relaxation (14 atoms, 63 k-points, 8 steps): 11 s on 4 vCPUs (Intel Xeon).", "revPBE single point with band energies, 2 runs (14 atoms, 48 k-points): 7 s (bands at 22 k-points) and 14 s (bands at 89 k-points) on 4 vCPUs (Intel Xeon).", "Together these used 3.4 vCPU-minutes."]}}